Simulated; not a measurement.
{"formula": "Rb2Hg2PdI4", "space_group": "I4/mmm", "property": "band gap", "method": {"name": "HSE06, without phonons or spin–orbit coupling, but for the values that name the coupling", "program": "dft", "known_error": "In our tests on nine compounds of Pd, Pt or Ir without moments, none an oxide, fluoride or chloride, HSE06 missed the measured gap by 0.3 eV on average, either way."}, "notes": ["HSE06's band edges were sought on its k-mesh, at points where the ground state's bands lie at or near their edges, and where its own levels pointed to a narrower gap. So a place that symmetry doesn't fix is usually taken from those bands, and is only rough.", "The change that spin–orbit coupling makes to the gap is from HSE06 made self-consistent with it.", "Coordinates of k are in the reciprocal axes of the conventional cell."], "caution": "Some of these results are doubtful; see the notes after them.", "values": {"band_gap_eV": 0.35, "gap_type": "indirect", "valence_top_at": "near k = (0, 0, 0.71)", "conduction_bottom_at": "near k = (0.52, 0, 0.05)", "least_direct_gap_eV": 0.57, "least_direct_gap_at": "zone-boundary point k = (0.5, 0, 0.5)", "band_gap_with_spin_orbit_eV": 0.33, "least_direct_gap_with_spin_orbit_eV": 0.59}, "structure": {"cell": {"a": 8.255, "c": 9.294}, "sites": [["Rb", "4d", 0, 0.5, 0.25], ["Hg", "4e", 0, 0, 0.3143], ["Pd", "2a", 0, 0, 0], ["I", "8h", 0.2302, 0.2302, 0]], "relaxed_in": "r²SCAN+rVV10", "starting_structure": "a calculated one from the Alexandria database"}, "ground_state": {"method": "r²SCAN+rVV10", "program": "dft", "energy_above_hull_meV_per_atom": 102, "band_gap_eV": 0.0, "band_gap_with_spin_orbit_eV": 0.0, "magnetic_order": "none"}, "notes_on_the_results": {"notes": ["In so narrow a gap the coupling may have inverted the bands, which this calculation doesn't check.", "The remaining notes are on the crystal's structure and ground state.", "Started from a learned potential's guess instead, DFT relaxes the crystal into another form, with space group I4/mmm and 34.01 Å³ per atom, which is 4 meV per atom lower.", "The ground state's bands, in r²SCAN+rVV10, touch or overlap only slightly, and that functional can close a real gap."]}, "run_times": {"this_property": ["HSE06 single point with band energies, 8 runs (9 atoms): from 10 s (3×3×3 k-mesh, bands at 5 k-points) to 45 s (75 k-points, bands at 6 k-points) on 16 vCPUs, summing to 3.0 min.", "HSE06 single point, 3 runs (9 atoms): from 6 s (3×3×3 k-mesh) to 24 s (75 k-points) on 16 vCPUs, summing to 45 s.", "HSE06+SOC single point with band energies, 2 runs (9 atoms, 32 k-points): 3.2 min (bands at 5 k-points) and 3.4 min (bands at 2 k-points) on 32 vCPUs (Intel Xeon).", "Together these used 4.5 vCPU-hours."]}}